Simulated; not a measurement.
{"formula": "GaAs", "space_group": "F-43m", "property": "the optical frequencies, with the atoms that move in each", "method": {"name": "lattice dynamics at Γ, starting from the crystal as relaxed in RPBE", "program": "our DFT code", "run_in": "RPBE", "as_run": ["Our DFT code calculated the vibrations at Γ by perturbation theory in RPBE, for the relaxed crystal."], "in_general": "The harmonic frequencies at the zone centre of the primitive cell are calculated in the ground state's own method and magnetic order, for a metal or an insulator. They leave out the longitudinal shift, anharmonicity and the rest of the zone, so they can't show that a crystal is stable. Against 15 or more crystals' measurements, r²SCAN's and HSE06's highest frequency was typically 2 or 3% off, more if soft. Our DFT code gives the force constants, or VASP the forces on displaced atoms, from which our own scripts take them. The scripts impose the crystal's symmetry and the acoustic sum rule, and find the modes."}, "notes": ["Our DFT code calculated the vibrations at Γ by perturbation theory in RPBE, for the relaxed crystal."], "structure": {"cell": {"a": 5.805}, "sites": [["Ga", "4a", 0, 0, 0], ["As", "4c", 0.25, 0.25, 0.25]], "relaxed_in": "RPBE", "starting_structure": "a measured one from the Crystallography Open Database"}, "values": {"lowest_optical_vibration_at_Γ_in_cm⁻¹": 244, "highest_vibration_at_Γ_without_the_longitudinal_shift_in_cm⁻¹": 244}, "notes_on_the_results": {"notes": ["Optical vibrations at Γ in cm⁻¹: 244 (×3). Its kinetic energy is 52% Ga and 48% As. In a polar crystal these are the transverse frequencies.", "Each element's frequency in cm⁻¹, if one of its atoms moved in every primitive cell, all in step, with the other atoms held, as a root mean square over sites and directions: Ga 176 and As 170. The root mean square of all the frequencies at Γ, with the three acoustic ones as zero, is 173 cm⁻¹."]}, "run_times": {"this_calculation": ["Our DFT code, RPBE DFPT Γ-point phonons with their ground state (2 atoms, 16×16×16 k-mesh): 29 s on 4 vCPUs (Intel Xeon)."]}}